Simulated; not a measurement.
{"formula": "ZrP2Se6", "space_group": "P4_2/m", "property": "electric field gradients and quadrupole couplings", "method": {"name": "r²SCAN+rVV10", "program": "dft", "known_error": "In our tests on 74 crystals, 83 quadrupole couplings of various elements lay typically 10% from the measured ones, and within 25% four times in five, though small ones can be far off."}, "notes": ["The gradients are for atoms at rest. Vzz is the tensor's principal value of largest size. A coupling is the size of eQVzz/h, for the isotope's tabulated quadrupole moment Q (Stone, IAEA, INDC(NDS)-0833, 2021). A site's number counts its element's sites in the structure's order.", "The remaining notes are on the crystal's structure and ground state.", "The gap in r²SCAN+rVV10 is typically 20 to 30% too narrow, by our tests."], "structure": {"cell": {"a": 6.954, "c": 10.042}, "sites": [["Zr", "2e", 0, 0, 0.25], ["P", "4j", 0.0562, 0.3486, 0], ["Se", "4j", 0.193, 0.8441, 0], ["Se", "8k", 0.2181, 0.3113, 0.1832]], "relaxed_in": "r²SCAN+rVV10", "starting_structure": "a guess, made by putting other elements into another crystal's structure, and relaxing or resizing it with learned potentials"}, "values": {"sites": {"Zr": {"Vzz_1e21_V_per_m2": 7.26, "asymmetry": 0.0, "Vzz_axis": "along c", "isotope": "91Zr", "quadrupole_coupling_size_MHz": 30.9, "highest_NQR_line_MHz": 9.27}, "P": {"Vzz_1e21_V_per_m2": 1.15, "asymmetry": 0.24}, "Se1": {"Vzz_1e21_V_per_m2": 37.5, "asymmetry": 0.39}, "Se2": {"Vzz_1e21_V_per_m2": 42.4, "asymmetry": 0.31}}}, "ground_state": {"method": "r²SCAN+rVV10", "program": "dft", "energy_above_hull_meV_per_atom": 13, "magnetic_order": "none"}, "notes_on_the_results": {"notes": ["The remaining notes are on the crystal's structure and ground state.", "The crystal lies 13 meV per atom above another structure of this formula, one from Alexandria in space group R3."]}, "run_times": {"this_property": ["r²SCAN+rVV10 single point with electric field gradients (18 atoms, 96 k-points): 15 s on 16 vCPUs (AMD EPYC)."]}}